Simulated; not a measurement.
{"formula": "C4H10INO", "space_group": "P2_1/c", "property": "band gap", "method": {"name": "HSE06, without phonons or spin–orbit coupling, but for the values that name the coupling", "program": "dft", "known_error": "In our tests on crystals of molecules or rare-gas atoms, HSE06's gap was 2 to 4.6 eV narrower than our G₀W₀'s and 3.8 narrower than one measured band gap, though 0.3 above one edge of absorption."}, "notes": ["The change that spin–orbit coupling makes to the gap is from HSE06 made self-consistent with it."], "structure": {"cell": {"a": 6.559, "b": 10.285, "c": 10.058, "beta": 98.92}, "sites": [["C", "4e", 0.1749, 0.0245, 0.1953], ["C", "4e", 0.178, 0.7153, 0.7167], ["C", "4e", 0.2984, 0.0074, 0.0815], ["C", "4e", 0.3019, 0.7188, 0.6021], ["H", "4e", 0.0098, 0.0281, 0.158], ["H", "4e", 0.0131, 0.7226, 0.6791], ["H", "4e", 0.1111, 0.5813, 0.8585], ["H", "4e", 0.2208, 0.1124, 0.2528], ["H", "4e", 0.2236, 0.7072, 0.2894], ["H", "4e", 0.2609, 0.0859, 0.009], ["H", "4e", 0.2657, 0.6916, 0.0458], ["H", "4e", 0.3621, 0.5849, 0.8405], ["H", "4e", 0.4644, 0.0117, 0.1201], ["H", "4e", 0.4682, 0.7174, 0.64], ["O", "4e", 0.2495, 0.6124, 0.5128], ["N", "4e", 0.2118, 0.5884, 0.7891], ["I", "4e", 0.2568, 0.1169, 0.5859]], "relaxed_in": "r²SCAN+rVV10", "starting_structure": "a measured one from the Crystallography Open Database"}, "values": {"band_gap_eV": 5.61, "gap_type": "direct", "valence_top_at": "Γ", "conduction_bottom_at": "Γ", "least_direct_gap_eV": 5.61, "band_gap_with_spin_orbit_eV": 5.38, "least_direct_gap_with_spin_orbit_eV": 5.38}, "ground_state": {"method": "r²SCAN+rVV10", "program": "dft", "energy_above_hull_meV_per_atom": 148, "band_gap_eV": 4.93, "band_gap_with_spin_orbit_eV": 4.74, "magnetic_order": "none"}, "notes_on_the_results": {"notes": ["The remaining notes are on the crystal's structure and ground state.", "Its volume ends 5% smaller than in the measured structure from which it began. The calculation leaves out thermal and zero-point expansion."]}, "run_times": {"this_property": ["HSE06 single point with band energies (68 atoms, 12 k-points, bands at 6 k-points): 57 s on 32 vCPUs (Intel Xeon).", "HSE06 single point (68 atoms, 6 k-points): 20 s on 16 vCPUs (Intel Xeon).", "HSE06+SOC single point (68 atoms, 6 k-points): 2.8 min on 16 vCPUs (Intel Xeon).", "Together these used 81 vCPU-minutes."]}}